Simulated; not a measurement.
{"formula": "Cd2TeSe", "space_group": "P-4m2", "property": "surface energy and band edges", "of": {"face": "(1 1 2)", "termination": "Cd, with CdTeSe at 0.11 Å beneath it as cut"}, "method": {"name": "r²SCAN+rVV10 on a slab, with HSE06 for the band edges that are marked so", "program": "dft", "known_error": "In our tests on ten faces, ionisation energies were on average 0.4 eV off in HSE06 and 0.8 in r²SCAN, and up to 1.1 and 1.7 too low (MgO), and seven faces' affinities 0.3 and 0.4 eV off on average, and up to 0.9 and 1.2; the surface energy is untested."}, "notes": ["The cut breaks 3.5 Cd–Se (2.67 Å) and 3.5 Cd–Te (2.80 Å) bonds per nm², for the two new faces together.", "The slab is bare and stoichiometric. A learned potential (PET-OMat) chose its cut and starting positions, from which r²SCAN+rVV10 relaxed it, with its middle held. A reconstruction may have been missed.", "The remaining notes are on the crystal's structure and ground state.", "Without spin–orbit coupling, a narrow gap in r²SCAN+rVV10 of a compound of Sb, Te, Hg or Tl can be too wide as well as too narrow.", "With spin–orbit coupling a gap in r²SCAN+rVV10 is usually too narrow, so it needn't be nearer the real one than the gap without."], "values": {"surface_energy_J_per_m2": 0.4, "ionisation_energy_eV": 5.65, "electron_affinity_eV": 4.74, "ionisation_energy_hse06_eV": 5.9, "electron_affinity_hse06_eV": 4.55, "gap_at_face_eV": 0.92, "tensile_surface_stress_averaged_over_directions_N_per_m": 0.3, "outer_atoms_move_out_from_slab_middle_A": {"Cd": -0.6}}, "structure": {"cell": {"a": 4.47, "c": 6.284}, "sites": [["Cd", "2g", 0, 0.5, 0.2679], ["Te", "1a", 0, 0, 0], ["Se", "1c", 0.5, 0.5, 0.5]], "relaxed_in": "r²SCAN+rVV10", "starting_structure": "a calculated one from the Materials Project", "slab": {"atoms": 40, "thickness_A": 22.3, "surface_cell": {"a": 6.32, "b": 8.91, "gamma": 90.0}}}, "ground_state": {"method": "r²SCAN+rVV10", "program": "dft", "energy_above_hull_meV_per_atom": 15, "magnetic_order": "none"}, "notes_on_the_results": {"notes": ["The values leave out spin–orbit coupling, which takes the crystal's gap from 0.92 to 0.70 eV, and can move both band edges."]}, "run_times": {"this_property": ["The learned potential PET-OMat, first guess at the structure, which DFT may not use (4 atoms): 7 s on 4 vCPUs (Intel Xeon).", "The learned potential PET-OMat, screening and relaxations of candidate slabs, 3 runs (at most 128 atoms): from 28 s (1 face) to 2.1 min (12 faces) on 16 vCPUs (Intel Xeon), summing to 3.1 min.", "r²SCAN+rVV10 relaxation in a fixed cell (28 atoms, 12 k-points, cell with vacuum, 4 steps): 5 s on one H100 GPU.", "r²SCAN+rVV10 relaxation in a fixed cell, 5 runs (cell with vacuum, 5 steps): from 29 s (24 atoms, 16 k-points) to 1.8 min (48 atoms, 10 k-points) on 16 vCPUs, summing to 5.5 min.", "r²SCAN+rVV10 relaxation in a fixed cell, 2 runs (16 atoms, cell with vacuum): 28 s (16 k-points, 6 steps) and 88 s (20 k-points, 5 steps) on 4 vCPUs.", "r²SCAN+rVV10 single point, 10 runs: from 11 s (4 atoms, 320 k-points) to 1.8 min (28 atoms, 20 k-points, cell with vacuum) on 4 vCPUs, summing to 6.3 min.", "r²SCAN+rVV10 single point, 7 runs (cell with vacuum): from 20 s (24 atoms, 25 k-points) to 72 s (48 atoms, 21 k-points) on 16 vCPUs (AMD EPYC), summing to 4.4 min.", "r²SCAN+rVV10 single point (32 atoms, 21 k-points, cell with vacuum): 4 s on one H100 GPU.", "r²SCAN+rVV10 single point with band energies, 4 runs (cell with vacuum): from 26 s (24 atoms, 25 k-points, bands at 13 k-points) to 2.4 min (48 atoms, 21 k-points, bands at 21 k-points) on 16 vCPUs (AMD EPYC), summing to 5.4 min.", "r²SCAN+rVV10 single point with band energies, 2 runs (4 atoms, bands at 1 k-point): 6 s (108 k-points) and 7 s (245 k-points) on 4 vCPUs (AMD EPYC).", "HSE06 single point (4 atoms, 108 k-points): 15 s on 16 vCPUs (Intel Xeon).", "HSE06 single point, 3 runs (cell with vacuum): from 3.7 min (16 atoms, 12 k-points) to 21 min (28 atoms, 6 k-points) on 16 vCPUs (AMD EPYC), summing to 29 min.", "HSE06 single point, unfinished (32 atoms, 8 k-points, cell with vacuum): 5.0 h on 16 vCPUs (AMD EPYC).", "Together these used 93 vCPU-hours and 9 s of an H100.", "These runs were for 4 cuts of its faces together."]}}